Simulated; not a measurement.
{"formula": "C18H20N4O6", "space_group": "P-1", "property": "Bader charges", "method": {"name": "r²SCAN+rVV10, with Bader's analysis of the density", "program": "our DFT code", "known_error": "In our tests on over 100 crystals, our DFT code's and VASP's mean charges of an element differed by 0.01 e in the median, and by about 0.3 e at most, in perchlorates, where our DFT code's match a calculation with all the electrons."}, "notes": ["Sites are numbered by element in the order of the structure's list, and are given only where an element's atoms differ by 0.05 e or more.", "A Bader charge is not an oxidation state: in a salt it's usually smaller, and in an alloy it also counts how the atoms share the space.", "Our own script averages the atoms' charges, and gives any maximum of the density on a bond between two like atoms of a non-metal or metalloid to those atoms.", "The remaining notes are on the crystal's structure and ground state.", "In a crystal of molecules, the gap in r²SCAN+rVV10 was typically 35 to 45% narrower than by G₀W₀ in our tests."], "structure": {"cell": {"a": 4.897, "b": 8.314, "c": 11.234, "alpha": 112.18, "beta": 90.05, "gamma": 96.09}, "sites": [["C", "2i", 0.0101, 0.4232, 0.2867], ["C", "2i", 0.0166, 0.4098, 0.8366], ["C", "2i", 0.032, 0.7937, 0.6095], ["C", "2i", 0.0793, 0.0638, 0.9903], ["C", "2i", 0.2305, 0.9465, 0.6128], ["C", "2i", 0.2225, 0.696, 0.2209], ["C", "2i", 0.2542, 0.5225, 0.349], ["C", "2i", 0.328, 0.1528, 0.073], ["C", "2i", 0.359, 0.6594, 0.315], ["H", "2i", 0.0274, 0.1053, 0.9134], ["H", "2i", 0.1349, 0.3895, 0.9106], ["H", "2i", 0.1995, 0.0598, 0.6995], ["H", "2i", 0.1915, 0.9788, 0.5296], ["H", "2i", 0.3019, 0.7718, 0.7396], ["H", "2i", 0.3005, 0.8027, 0.1925], ["H", "2i", 0.3546, 0.4917, 0.4219], ["H", "2i", 0.3806, 0.6519, 0.8879], ["H", "2i", 0.4431, 0.9197, 0.6161], ["H", "2i", 0.4526, 0.2634, 0.6362], ["O", "2i", 0.1857, 0.2523, 0.454], ["O", "2i", 0.4092, 0.1047, 0.1565], ["O", "2i", 0.4476, 0.2849, 0.0486], ["N", "2i", 0.121, 0.7145, 0.6872], ["N", "2i", 0.1199, 0.5438, 0.8056]], "relaxed_in": "r²SCAN+rVV10", "starting_structure": "a measured one from the Crystallography Open Database"}, "values": {"mean_charges_e": {"C": 0.51, "H": 0.18, "O": -1.24, "N": -1.35}, "charges_of_unlike_sites_e": {"C1": 1.0, "C2": 0.51, "C3": 1.52, "C4": -0.01, "C5": -0.06, "C6": -0.02, "C7": 0.01, "C8": 1.69, "C9": -0.03, "H1": 0.09, "H2": 0.08, "H3": 0.04, "H4": 0.06, "H5": 0.51, "H6": 0.09, "H7": 0.12, "H8": 0.63, "H9": 0.08, "H10": 0.11}, "mean_basin_volumes_Å3": {"C": 8.9, "H": 5.2, "O": 16.9, "N": 13.6}}, "ground_state": {"method": "r²SCAN+rVV10", "program": "our DFT code", "energy_above_hull_meV_per_atom": 176, "magnetic_order": "none"}, "run_times": {"this_property": ["Our DFT code, r²SCAN+rVV10 single point with Bader charges (48 atoms, 96 k-points): 33 s on 16 vCPUs (AMD EPYC)."]}}